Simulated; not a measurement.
{"material": "amorphous SiO₂/largely crystalline HfO₂ with an oxide layer of 75% Pm and 25% Lu", "family": "dipole layers between amorphous silica and largely crystalline hafnia", "design": {"dopant": "Pm", "codopant": "Lu", "share": 25}, "added_cations_1e14_per_cm2": {"Lu": 1.81, "Pm": 5.44}, "method": "Learned potentials made this structure. NEP89 quenched the two films, and PET-MAD relaxed them, and then, with every mass set to 25 u, melted the middle of the stack at 5000 K, held it at 3200 K for 4.5 ps, cooled it to 1400 K in 9 ps and then to 100 K, and relaxed it. r²SCAN in our DFT code at 500 eV (PAW, Γ point, dipole correction) then relaxed it for up to 12 steps, towards 0.12 eV/Å. Atoms tagged 0 stayed where the potentials put them, and those tagged 2 moved as one body. The undoped stacks' and crystalline oxides' values were calculated beforehand in our DFT code, with the same PAW files. A threshold shift is the vacuum step of a blank, which is the same stack with a layer of HfO₂, less this stack's. The learned potential is poor for open 4f shells, so it melted La in place of Pm, and only the DFT relaxation tells the two apart. There Pm is trivalent, with its 4f electrons held in the core, so their levels are left out of the gap.", "check_against_measurements": "This method missed its check: for six elements, differences between mean shifts were 0.32 V off, where 0.25 was allowed and predicting no change gives 0.44. That supports a large change's direction, and not its size. The other quantities are unchecked. No measured shift was compared for Lu. No measured shift was compared for Pm.", "limits": "There is no silicon channel, gate metal or fixed charge, and the layer was put at the interface by hand. The potentials have no explicit long-range electrostatics. PET-MAD's energies favour large dipoles more than r²SCAN's do, so it probably exaggerates differences between layers. The slab's free faces can set its gap. The melt's height is fixed by an assumed volume for each oxide, which the added thickness mostly repeats.", "note": "This is one small glass. Its step scatters from glass to glass by 0.6 to 1.2 V, depending on the layer, so only the mean of many is a prediction. A state's shares are as our DFT code divides it among the atoms, and another division would give other shares.", "caution": "Some of these results are doubtful; see the notes after them.", "zero_of_the_shifts": "The blank only adds HfO₂ to HfO₂, which should shift nothing, yet its vacuum step lies 0.26 ± 0.05 V from that of the stack with no layer, for an unknown cause. So the zero of these shifts is unsure by about that much, and those from the blank were mostly more negative than the measured ones.", "threshold_shift_of_all_cells_V": {"mean": -0.465, "standard_error": 0.071, "cells": 128, "mean_from_the_stack_with_no_layer": -0.201}, "r2SCAN": {"vacuum_step_hafnia_less_silica_eV": -1.637, "slab_gap_eV": 4.051, "highest_filled_state_shares": {"O": 0.94, "Si": 0.0, "Hf": 0.03, "Pm": 0.02, "Lu": 0.0}, "lowest_empty_state_shares": {"O": 0.39, "Si": 0.0, "Hf": 0.61, "Pm": 0.0, "Lu": 0.0}, "threshold_shift_V": 0.535, "largest_force_left_eV_per_angstrom": 0.082, "dopants": {"Lu": {"effective_coordination_number": 5.28, "oxygen_bond_angstrom": 2.226, "share_of_its_oxygens_on_Si": 0.75, "share_of_its_oxygens_on_Hf": 0.25}, "Pm": {"effective_coordination_number": 5.92, "oxygen_bond_angstrom": 2.417, "share_of_its_oxygens_on_Si": 0.47, "share_of_its_oxygens_on_Hf": 0.67}}, "Si_O_Si_bridges": 39, "oxygens_on_one_Si": 18, "O_O_bonds": 0}, "structure_from_the_learned_potentials": {"cell_angstrom": [10.5, 10.5, 29.0], "elements": "O Si O Si O O Si Si O Si O Si O O O O Si O O O O Si Si O O O Si O O O O O Si O O O O Si O O O O Si O O Si Si Si O O O Si O O Si O O O O O O Si Si O O O O O Si Si Si Si O O O O O Hf O Hf O Hf O O O O Hf O O O Hf O O O Hf Hf O O O O O Hf O O O Hf O O O O O Hf Hf Hf Hf Hf Hf O O Hf O O O O Hf Hf O Hf O O Hf O Hf O O O O Hf Hf Hf O O O O O Pm Lu O O Pm O Pm O O Pm O O O O Lu Pm O O Pm", "tags": "11000111100000111010100001100110101010001001010000001100100111111111110012121112111122121221121111122122122212211212212221221212222211112212121111111111111111111111", "positions_angstrom": [[3.006, 0.752, 12.99], [8.321, 4.139, 12.307], [5.775, 4.204, 5.411], [0.482, 7.724, 6.054], [7.397, 4.171, 7.42], [3.14, 3.795, 9.801], [5.671, 9.782, 14.137], [4.073, 0.098, 11.829], [9.178, 3.485, 11.04], [7.151, 4.893, 5.974], [1.87, 5.605, 8.289], [2.647, 4.184, 8.3], [4.549, 8.046, 6.312], [10.038, 4.964, 7.285], [6.835, 2.636, 9.493], [5.743, 5.609, 10.666], [5.848, 6.918, 9.781], [0.224, 9.252, 5.509], [7.306, 7.718, 9.718], [6.677, 8.81, 7.425], [8.265, 5.77, 12.27], [1.114, 0.074, 5.962], [10.056, 5.0, 5.654], [2.691, 8.866, 8.215], [0.391, 0.531, 7.33], [0.668, 8.974, 14.457], [2.274, 3.766, 11.202], [0.072, 7.45, 7.629], [1.223, 1.496, 5.181], [1.754, 5.229, 11.525], [1.379, 1.088, 15.499], [8.544, 4.627, 5.15], [3.107, 8.564, 9.796], [0.797, 4.043, 5.174], [9.862, 1.338, 12.347], [3.434, 2.932, 5.465], [6.928, 10.242, 9.668], [5.918, 7.465, 6.943], [4.088, 4.281, 7.564], [10.306, 6.548, 5.172], [7.171, 5.095, 18.299], [8.363, 1.619, 7.515], [0.286, 5.98, 8.31], [5.156, 4.528, 16.272], [2.669, 10.062, 6.015], [9.048, 7.086, 12.879], [9.507, 0.617, 8.138], [7.537, 9.067, 8.77], [5.611, 6.534, 8.235], [2.092, 7.518, 6.002], [8.942, 9.605, 8.242], [4.738, 3.371, 6.368], [9.029, 3.657, 13.666], [1.184, 2.646, 10.877], [7.131, 2.637, 7.905], [1.788, 3.089, 7.427], [10.376, 6.041, 9.858], [5.706, 2.26, 7.138], [6.842, 6.506, 6.006], [0.08, 7.028, 12.286], [5.013, 1.284, 11.324], [10.147, 2.161, 10.983], [4.097, 5.79, 16.397], [4.565, 7.928, 10.048], [1.927, 7.643, 10.447], [3.934, 5.684, 18.046], [4.932, 9.454, 12.67], [3.137, 9.937, 10.684], [3.075, 2.382, 13.49], [0.914, 6.532, 11.027], [1.808, 2.898, 5.79], [3.081, 8.616, 6.65], [0.648, 2.838, 18.499], [1.884, 9.041, 23.846], [0.06, 10.368, 18.31], [5.384, 9.039, 23.842], [4.924, 7.124, 16.088], [0.049, 6.402, 19.666], [5.363, 5.682, 20.152], [3.635, 2.642, 23.408], [1.116, 7.726, 18.62], [3.834, 1.491, 19.714], [6.249, 2.344, 17.664], [8.005, 4.133, 16.121], [3.637, 4.111, 22.018], [7.136, 4.11, 22.027], [2.262, 10.035, 14.873], [1.893, 6.598, 23.791], [9.015, 7.789, 19.769], [0.134, 4.114, 22.03], [7.134, 2.637, 23.413], [4.4, 10.021, 15.144], [7.216, 10.457, 18.006], [8.884, 6.597, 23.798], [3.528, 6.61, 19.74], [10.443, 1.415, 19.643], [8.9, 1.006, 15.129], [9.174, 8.446, 16.637], [1.866, 5.568, 20.196], [1.888, 3.79, 23.838], [7.138, 1.385, 21.827], [10.229, 2.248, 14.376], [3.643, 6.639, 21.832], [0.127, 1.388, 21.832], [8.714, 2.51, 19.082], [5.387, 5.228, 22.315], [0.132, 9.36, 22.033], [7.137, 6.638, 21.836], [3.643, 8.45, 19.126], [3.633, 9.359, 22.026], [8.882, 3.789, 23.846], [9.336, 3.826, 17.584], [5.396, 4.006, 18.447], [3.636, 7.89, 23.419], [1.981, 9.56, 18.438], [0.134, 7.893, 23.426], [8.884, 5.23, 22.322], [1.91, 0.44, 20.128], [5.386, 1.346, 23.778], [7.135, 7.89, 23.422], [3.633, 1.384, 21.827], [8.765, 0.166, 20.164], [7.137, 9.357, 22.028], [5.386, 6.595, 23.792], [8.734, 9.248, 18.401], [0.133, 2.642, 23.416], [6.949, 7.807, 18.232], [5.385, 10.473, 22.309], [0.136, 6.64, 21.841], [8.882, 9.041, 23.85], [1.883, 10.477, 22.315], [5.382, 3.787, 23.839], [7.325, 6.48, 19.712], [6.697, 8.82, 14.977], [1.589, 2.936, 13.701], [8.914, 5.279, 20.245], [1.883, 1.35, 23.783], [8.883, 10.477, 22.316], [7.027, 1.391, 19.49], [1.888, 5.23, 22.316], [5.564, 2.766, 20.06], [8.881, 1.346, 23.789], [10.066, 5.668, 17.801], [2.323, 8.927, 16.546], [9.77, 1.225, 9.682], [6.572, 2.543, 15.271], [5.425, 3.562, 10.739], [3.525, 3.113, 18.583], [9.142, 6.896, 14.518], [0.682, 7.105, 16.017], [8.47, 8.581, 12.685], [7.364, 0.791, 11.47], [6.86, 3.401, 12.317], [0.045, 3.422, 16.026], [5.19, 9.294, 17.348], [4.044, 2.508, 14.738], [2.608, 5.544, 15.835], [5.368, 0.187, 20.102], [3.461, 0.443, 17.996], [8.888, 9.416, 14.665], [2.28, 3.038, 16.601], [6.542, 0.607, 13.795], [3.518, 3.32, 12.174], [7.31, 6.43, 16.116]]}, "structure_after_r2SCAN": {"cell_angstrom": [10.5, 10.5, 29.0], "elements": "O Si O Si O O Si Si O Si O Si O O O O Si O O O O Si Si O O O Si O O O O O Si O O O O Si O O O O Si O O Si Si Si O O O Si O O Si O O O O O O Si Si O O O O O Si Si Si Si O O O O O Hf O Hf O Hf O O O O Hf O O O Hf O O O Hf Hf O O O O O Hf O O O Hf O O O O O Hf Hf Hf Hf Hf Hf O O Hf O O O O Hf Hf O Hf O O Hf O Hf O O O O Hf Hf Hf O O O O O Pm Lu O O Pm O Pm O O Pm O O O O Lu Pm O O Pm", "tags": "11000111100000111010100001100110101010001001010000001100100111111111110012121112111122121221121111122122122212211212212221221212222211112212121111111111111111111111", "positions_angstrom": [[2.972, 0.848, 12.9], [8.34, 4.292, 12.11], [5.775, 4.204, 5.411], [0.482, 7.724, 6.054], [7.397, 4.171, 7.42], [3.106, 3.826, 9.81], [5.566, 9.879, 14.023], [4.035, 0.184, 11.739], [9.122, 3.592, 10.817], [7.151, 4.893, 5.974], [1.87, 5.605, 8.289], [2.647, 4.184, 8.3], [4.549, 8.046, 6.312], [10.038, 4.964, 7.285], [6.827, 2.633, 9.496], [5.678, 5.653, 10.674], [5.826, 6.952, 9.776], [0.224, 9.252, 5.509], [7.297, 7.716, 9.708], [6.677, 8.81, 7.425], [8.171, 5.918, 12.002], [1.114, 0.074, 5.962], [10.056, 5.0, 5.654], [2.691, 8.866, 8.215], [0.391, 0.531, 7.33], [0.52, 9.167, 14.173], [2.232, 3.841, 11.21], [0.072, 7.45, 7.629], [1.223, 1.496, 5.181], [1.739, 5.311, 11.556], [1.272, 1.212, 15.399], [8.544, 4.627, 5.15], [3.095, 8.602, 9.785], [0.797, 4.043, 5.174], [9.686, 1.479, 12.258], [3.434, 2.932, 5.465], [6.942, 10.245, 9.669], [5.918, 7.465, 6.943], [4.088, 4.281, 7.564], [10.306, 6.548, 5.172], [7.106, 5.272, 17.961], [8.363, 1.619, 7.515], [0.286, 5.98, 8.31], [5.094, 4.796, 15.984], [2.669, 10.062, 6.015], [8.905, 7.224, 12.678], [9.507, 0.617, 8.138], [7.537, 9.067, 8.77], [5.611, 6.534, 8.235], [2.092, 7.518, 6.002], [8.942, 9.605, 8.242], [4.738, 3.371, 6.368], [9.261, 3.98, 13.378], [1.124, 2.734, 10.886], [7.131, 2.637, 7.905], [1.788, 3.089, 7.427], [10.376, 6.069, 9.856], [5.706, 2.26, 7.138], [6.842, 6.506, 6.006], [0.006, 7.102, 12.262], [4.993, 1.366, 11.256], [10.077, 2.264, 10.892], [3.941, 5.984, 16.129], [4.556, 7.977, 10.034], [1.916, 7.704, 10.471], [3.725, 5.819, 17.768], [4.874, 9.522, 12.557], [3.105, 10.02, 10.602], [3.071, 2.45, 13.44], [0.889, 6.597, 11.026], [1.808, 2.898, 5.79], [3.081, 8.616, 6.65], [0.57, 3.003, 18.204], [1.76, 9.203, 23.512], [-0.004, 10.456, 18.057], [5.261, 9.201, 23.508], [4.767, 7.335, 15.881], [-0.014, 6.526, 19.38], [5.254, 5.837, 19.804], [3.512, 2.804, 23.074], [1.387, 7.925, 19.018], [3.731, 1.645, 19.373], [6.164, 2.55, 17.37], [7.91, 4.328, 15.79], [3.514, 4.273, 21.684], [7.013, 4.272, 21.693], [2.104, 10.132, 14.772], [1.77, 6.76, 23.457], [8.948, 7.934, 19.411], [0.01, 4.276, 21.696], [7.01, 2.799, 23.079], [4.272, 10.08, 15.01], [7.108, 10.62, 17.672], [8.76, 6.759, 23.464], [3.292, 6.839, 19.416], [10.348, 1.568, 19.302], [8.749, 1.276, 14.97], [9.207, 8.626, 16.359], [1.734, 5.564, 19.894], [1.764, 3.952, 23.504], [7.015, 1.547, 21.493], [10.148, 2.442, 14.225], [3.519, 6.801, 21.498], [0.003, 1.55, 21.498], [8.625, 2.671, 18.726], [5.264, 5.39, 21.981], [0.008, 9.522, 21.699], [7.014, 6.8, 21.502], [3.757, 8.606, 18.728], [3.509, 9.521, 21.692], [8.759, 3.95, 23.512], [9.198, 4.093, 17.302], [5.254, 4.218, 18.179], [3.512, 8.052, 23.085], [1.943, 9.682, 18.196], [0.01, 8.055, 23.092], [8.761, 5.391, 21.988], [1.824, 0.626, 19.811], [5.262, 1.507, 23.444], [7.011, 8.052, 23.088], [3.51, 1.546, 21.493], [8.638, 0.341, 19.828], [7.013, 9.519, 21.694], [5.262, 6.757, 23.458], [8.64, 9.411, 18.085], [0.009, 2.803, 23.082], [6.882, 7.96, 17.874], [5.262, 10.635, 21.975], [0.013, 6.802, 21.507], [8.759, 9.202, 23.516], [1.759, 10.638, 21.981], [5.258, 3.949, 23.505], [7.216, 6.651, 19.378], [6.614, 8.923, 14.843], [1.592, 3.027, 13.657], [8.812, 5.428, 19.897], [1.759, 1.511, 23.449], [8.759, 10.639, 21.982], [6.928, 1.575, 19.147], [1.764, 5.392, 21.982], [5.446, 2.945, 19.742], [8.757, 1.508, 23.455], [10.087, 5.933, 17.456], [1.99, 8.884, 16.348], [9.777, 1.248, 9.652], [6.474, 2.693, 15.113], [5.391, 3.606, 10.711], [3.445, 3.238, 18.201], [8.898, 7.008, 14.315], [0.454, 7.17, 15.503], [8.384, 8.743, 12.484], [7.306, 0.907, 11.4], [6.917, 3.473, 12.272], [-0.044, 3.673, 15.799], [5.15, 9.432, 17.125], [4.024, 2.584, 14.697], [2.467, 5.698, 15.529], [5.273, 0.362, 19.77], [3.385, 0.537, 17.683], [8.759, 9.643, 14.467], [2.123, 3.236, 16.342], [6.453, 0.704, 13.69], [3.511, 3.401, 12.149], [7.056, 6.583, 15.861]]}, "notes_on_the_results": {"known_limit": "Where our DFT code holds a lanthanide's 4f shell in the core, it uses pslibrary's PAW files with an added f projector. That projector was set by agreement with VASP, so a repeat in VASP isn't wholly independent. "}, "run_times": ["melt and quench of 2 cells with the learned potential PET-MAD, 64 runs (164 atoms): 3,929 to 6,379 s each on 4 vCPUs (AMD EPYC).", "r²SCAN relaxation in our DFT code, 128 runs (164 atoms): 197 to 1,053 s each on 16 vCPUs (AMD EPYC, Intel Xeon).", "HSE06 single point in our DFT code, 4 runs (164 atoms): 778 to 956 s each on 16 vCPUs (AMD EPYC, Intel Xeon)."]}